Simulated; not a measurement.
{"formula": "CuNbF6", "space_group": "P-31c", "property": "effective masses", "method": {"name": "r²SCAN without spin–orbit coupling or phonons, as the bare bands' conductivity masses, averaged over each edge's carriers at 300 K", "program": "The DFT code and BoltzTraP2 26.3.1"}, "notes": ["A carrier's mass is the harmonic mean over directions.", "The distance to the next band is the least at one k-point, among the states within 0.1 eV of the edge.", "Coordinates of k are in the reciprocal axes of the conventional cell.", "The remaining notes are on the crystal's structure and ground state.", "r²SCAN puts Cu's and Ag's filled d levels too high, so such a compound's gap is typically 1 to 2 eV too narrow, and can close."], "caution": "Some of these results are doubtful; see the notes after them.", "structure": {"cell": {"a": 5.087, "c": 9.7}, "sites": [["Cu", "2c", "1/3", "2/3", 0.25], ["Nb", "2b", 0, 0, 0], ["F", "12i", 0.0195, 0.3159, 0.1159]], "relaxed_in": "r²SCAN", "starting_structure": "a calculated one from the Alexandria database"}, "values": {"electron_mass_mₑ": 6.7, "electron_masses_by_direction_mₑ": {"in the ab plane": 5.7, "along c": 11}, "electron_density_of_states_mass_mₑ": 12, "effective_density_of_conduction_states_at_300_K_per_cm3": 1e+21, "conduction_bottom_at": "M", "distance_to_the_next_conduction_band_eV": 0.0, "hole_mass_mₑ": 8.9, "hole_masses_by_direction_mₑ": {"in the ab plane": 12, "along c": 5.8}, "hole_density_of_states_mass_mₑ": 22, "effective_density_of_valence_states_at_300_K_per_cm3": 2.6e+21, "valence_top_at": "near k = (0.67, −0.33, 0.28)", "distance_to_the_next_valence_band_eV": 0.0}, "ground_state": {"method": "r²SCAN", "program": "dft", "energy_above_hull_meV_per_atom": 28, "magnetic_order": "none"}, "notes_on_the_results": {"notes": ["The valence band comes within 0.02 eV of its top at M too.", "The gap of these bands, 0.89 eV, is well under HSE06's with spin–orbit coupling, 1.92, so their edges may be other states than the real ones, or have other shapes.", "A check of the slopes at some points suggests that the interpolation makes the holes about 9% too heavy."], "on_the_method": {"known_error": "We have no test on bands as narrow as its electrons' and holes', whose masses depend strongly on the functional, and whose real carriers often hop as small polarons."}}, "run_times": {"this_property": ["r²SCAN single point with band energies, 2 runs (16 atoms, 144 k-points): 11 s (bands at 1 k-point) and 16 s (bands at 40 k-points) on 4 vCPUs (AMD EPYC).", "r²SCAN single point with band energies, 4 runs (16 atoms, 144 k-points): from 11 s (bands at 216 k-points) to 15 s (bands at 320 k-points) on 16 vCPUs (AMD EPYC), summing to 50 s.", "BoltzTraP2, band interpolation and Boltzmann transport (16 atoms, 10 bands, 355 irreducible k-points): 9 s on 4 vCPUs (AMD EPYC).", "Together these used 16 vCPU-minutes."]}}